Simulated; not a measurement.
{"formula": "Y4IrAg", "space_group": "F-43m", "property": "Mössbauer parameters", "of": {"nucleus": "193Ir"}, "method": {"name": "r²SCAN", "program": "dft", "known_error": "These runs use's own PAW data, which differ from the ground state's."}, "notes": ["Spin–orbit coupling is left out, which can move the gradients at and beside Ir. In our tests it moved some heavy elements' by next to nothing, and Bi's in Bi₂Se₃ by over half."], "values": {"sites": {"Ir": {"isomer_shift_mm_per_s": 2.75, "quadrupole_splitting_mm_per_s": 3.88, "Vzz_1e21_V_per_m2": 25.2, "asymmetry": 0, "Vzz_axis": "along ⟨111⟩"}}}, "structure": {"cell": {"a": 13.518}, "sites": [["Y", "16e", 0.1013, 0.1013, 0.1013], ["Y", "24f", 0.3126, 0, 0], ["Y", "24g", 0.5607, 0.25, 0.25], ["Ir", "16e", 0.892, 0.892, 0.892], ["Ag", "16e", 0.3306, 0.3306, 0.3306]], "relaxed_in": "r²SCAN", "starting_structure": "a calculated one from the Alexandria database"}, "ground_state": {"method": "r²SCAN", "program": "dft", "energy_above_hull_meV_per_atom": 12, "magnetic_order": "none"}, "notes_on_the_results": {"notes": ["The parameters are for atoms at rest. Velocities are for the γ ray of 73 keV. The splitting has the sign of eQVzz, for the ground level's tabulated quadrupole moment Q of +751 mb (Stone, IAEA, INDC(NDS)-0833, 2021).", "By Löwdin's projections in the DFT code, Ir's d orbitals hold 8.18 electrons, and dxy + dx²−y² − (dxz + dyz)/2 − dz² is −0.02, with z along the axis of Vzz. These counts move charge from anions to cations, so they compare only between sites with like neighbours, and to about 0.03 electron. A positive imbalance makes Vzz more positive, but uneven p orbitals, which aren't counted, often outweigh it.", "The isomer shift is against Ir metal, from the density at the nucleus by a straight line that is fitted to the measured shifts of 7 sites. So few sites make the known error itself unsure, and five of them are complex ions, which we calculated in salts of our own choice."]}, "run_times": {"this_property": ["r²SCAN single point with electric field gradients (24 atoms, 7×7×7 k-mesh): 1.8 min on 4 vCPUs (Intel Xeon).", "r²SCAN single point with electric field gradients on a coarser k-mesh as a check (24 atoms, 6×6×6 k-mesh): 56 s on 4 vCPUs (Intel Xeon).", "r²SCAN single point (24 atoms, 6×6×6 k-mesh): 50 s on 16 vCPUs (Intel Xeon).", "Together these used 24 vCPU-minutes."]}}